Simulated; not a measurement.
{"formula": "BaP10", "space_group": "Cmc2_1", "property": "point defect", "of": {"defect": "Ge on P's site", "site": ["P", "4a", 0, 0.4087, 0.2234]}, "method": {"name": "HSE06 supercell at one k-point, with the atoms held where r²SCAN left them after a search in PBEsol, and corrected for its size", "program": "VASP 6.6.1, with our DFT code for the band gap and the permittivities, and pydefect 0.10.1 for the correction", "known_error": "Only two deep acceptors' levels were checked, which were 0.06 and 0.13 eV deeper than measured."}, "notes": ["Only the nearest neighbours are listed, so longer bonds may be left out.", "The remaining notes are on the crystal's structure and ground state.", "The gap in r²SCAN is typically 20 to 30% too narrow, by our tests."], "caution": "Some of these results are doubtful; see the notes after them.", "values": {"host_band_gap_eV": 1.95, "stable_charges": [1, 0, -1], "transition_levels": [{"charges": "+1/0", "above_valence_band_eV": 0.61, "below_conduction_band_eV": 1.34}, {"charges": "0/-1", "above_valence_band_eV": 0.78, "below_conduction_band_eV": 1.17}]}, "structure": {"cell": {"a": 6.485, "b": 12.864, "c": 12.119}, "sites": [["Ba", "4a", 0, 0.1868, 0], ["P", "4a", 0, 0.0682, 0.4482], ["P", "4a", 0, 0.0907, 0.726], ["P", "4a", 0, 0.1879, 0.5779], ["P", "4a", 0, 0.3901, 0.4005], ["P", "4a", 0, 0.4087, 0.2234], ["P", "4a", 0, 0.4471, 0.9404], ["P", "8b", 0.2453, 0.3746, 0.8409], ["P", "8b", 0.2496, 0.0228, 0.1906]], "relaxed_in": "r²SCAN", "starting_structure": "a calculated one from the Materials Project"}, "ground_state": {"method": "r²SCAN", "program": "our DFT code", "energy_above_hull_meV_per_atom": 0, "magnetic_order": "none"}, "notes_on_the_results": {"notes": ["Charges from +1 to −1 were calculated, in a supercell of 66 atoms whose images lie 11.7 Å apart. There, at one mean-value k-point, away from Γ, VASP relaxed eleven defect structures with PBEsol, and then, with r²SCAN, the best at each charge that the defect held. A relaxation stops, often at its first step in the second functional, once it is predicted to gain under 4 meV more in the first or 8 meV in the second, and that gain is counted. One that runs out of steps may have up to 50 meV left. The size correction (after Kumagai and Oba) uses a static permittivity of 10.1 to 14.3 by axis. Of three sites it is on the one that is lowest at a charge of −1, by 0.25 and 0.36 eV in PBEsol. Its other charges were started only there, and on another site its levels may differ. Of the eight sites that P has, only three were calculated.", "VASP then ran HSE06 on three of the defect's structures and on the perfect cell, with the atoms held. Those are the states that were stable in r²SCAN or might become so, and the hybrid hasn't tested any other charge. The valence-band top is the perfect cell's highest level, moved by r²SCAN's step from its k-point to the true top, and the gap of 1.9 eV is HSE06's by our DFT code.", "As the Fermi level rises through the gap, the defect's charge goes from +1 to 0, then −1. (+1/0) lies 0.61 eV above the valence-band top and 1.34 eV below the conduction-band bottom. (0/−1) lies 0.78 eV above the valence-band top and 1.17 eV below the conduction-band bottom.", "Counting from the valence-band top, the study from r²SCAN's energies, in the same gap, has (+1/0) at 0.60 eV; (0/−1) at 0.83 eV.", "At a charge of −1, it has 3 P at 2.36 to 2.43 Å, where P had 3 P at 2.16 to 2.22 Å, and lies 0.3 Å off the site. At a charge of 0, with one unpaired electron and 38% of the atoms' spin on one Ge, it has 3 P at 2.37 to 2.40 Å, where P had 3 P at 2.16 to 2.22 Å, and lies 0.3 Å off the site. At a charge of +1, it has 4 P at 2.36 to 2.81 Å, where P had 3 P at 2.16 to 2.22 Å, and lies 0.7 Å off the site.", "The charge 0 is stable by only 0.09 eV, which is within this method's error, so it may not be stable at all."]}, "run_times": {"this_property": ["Our DFT code, r²SCAN single point (22 atoms, 24 k-points): 17 s on 4 vCPUs (Intel Xeon 6975P-C).", "Our DFT code, HSE06 single point with band energies (22 atoms, 75 k-points, bands at 5 k-points): 7.6 min on 32 vCPUs (Intel Xeon).", "Our DFT code, r²SCAN single point with band energies (22 atoms, 75 k-points, bands at 4 k-points): 14 s on 4 vCPUs (AMD EPYC 9R45).", "Our DFT code, r²SCAN DFPT Γ-point phonons, permittivity and Born charges with their ground state (22 atoms, 48 k-points, further k-points of its own for the field's response): 2.4 min on 16 vCPUs (AMD EPYC).", "pydefect, finite-size charge corrections, 12 runs: 2 to 4 s each on 4 vCPUs, summing to 29 s.", "Its runs, timed or not, include those on the perfect crystal, and the semilocal search for the defect's structures."]}}